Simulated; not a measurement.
{"series": "Capture at the levels of v_O–v_O in α-Al₂O₃", "what_changes": "the charge", "about": "These values are gathered from the members' own records, and the series may have further members that aren't given here. A pair of members is compared in the methods that have both. The methods disagree on it if two put it in opposite orders, each by more than any stated margin, and it's otherwise too close to tell if one is within that margin. Signs are counted likewise. A percentage is null where the mean size is within the margin. Agreement between methods doesn't show that they're right.", "quantities": [{"quantity": "the level above the valence band, in eV", "methods_and_checks": ["DFT, in supercells of 120 to 224 sites, with the screened hybrid HSE06, r²SCAN with 1/ε∞ of exact exchange (DD-r²SCAN), the middle-range hybrid HISS and plain r²SCAN. Each has its own band edges and its own curves, along the line between the two charges' minima. A small v is a vacancy. HSE06's levels passed their lab check, missing 55 measured ones, mostly in Si, Ge and GaN, by 0.13 eV on average (10% of the gap), while HISS's and r²SCAN's failed it. HSE06's differences within a host missed by 0.14 eV, nearly their own mean size, its only three in oxides were about 0.4 eV too shallow, and no gate oxide or silicon nitride was checked."], "members": [{"member": "(+3/+2)", "note": "+3 is never the stable charge. Its own record has further notes.", "HSE06": 2.68, "DD-r²SCAN": 3.89, "HISS": 3.43, "r²SCAN": 1.94}, {"member": "(+2/+1)", "HSE06": 3.77, "DD-r²SCAN": 4.84, "HISS": 4.46, "r²SCAN": 2.9}, {"member": "(+1/0)", "HSE06": 4.32, "DD-r²SCAN": 5.58, "HISS": 5.09, "r²SCAN": 3.57}, {"member": "(0/-1)", "HSE06": 7.09, "DD-r²SCAN": 8.25, "HISS": 7.85, "r²SCAN": 6.3}, {"member": "(-1/-2)", "HSE06": 7.47, "DD-r²SCAN": 8.76, "HISS": 8.26, "r²SCAN": 6.79}], "agreement": {"margin": 0.03, "all methods": {"on_each_member's_sign": {"agree": 5, "disagree": 0}, "on_each_pair's_order": {"agree": 10, "disagree": 0}}, "DD-r²SCAN against HSE06": {"on_each_member's_sign": {"agree": 5, "disagree": 0}, "on_each_pair's_order": {"agree": 10, "disagree": 0}, "mean_difference": 1.2, "mean_absolute_difference_as_percent_of_the_mean_size": 23.6, "mean_absolute_difference_in_changes_between_members_as_percent_of_their_mean_size": 4.2}, "HISS against HSE06": {"on_each_member's_sign": {"agree": 5, "disagree": 0}, "on_each_pair's_order": {"agree": 10, "disagree": 0}, "mean_difference": 0.752, "mean_absolute_difference_as_percent_of_the_mean_size": 14.8, "mean_absolute_difference_in_changes_between_members_as_percent_of_their_mean_size": 1.7}, "r²SCAN against HSE06": {"on_each_member's_sign": {"agree": 5, "disagree": 0}, "on_each_pair's_order": {"agree": 10, "disagree": 0}, "mean_difference": -0.766, "mean_absolute_difference_as_percent_of_the_mean_size": 15.1, "mean_absolute_difference_in_changes_between_members_as_percent_of_their_mean_size": 3.3}}}, {"quantity": "the mean of the two charges' relaxation energies, in eV", "methods_and_checks": ["DFT, in supercells of 120 to 224 sites, with the screened hybrid HSE06, r²SCAN with 1/ε∞ of exact exchange (DD-r²SCAN), the middle-range hybrid HISS and plain r²SCAN. Each has its own band edges and its own curves, along the line between the two charges' minima. A small v is a vacancy. These missed their lab check: 20 in HSE06, mostly in GaN, were too large by 0.17 eV on average (53% of their mean), as an offset and not a factor, though changes within a host were good to 28%."], "members": [{"member": "(+3/+2)", "note": "+3 is never the stable charge. Its own record has further notes.", "HSE06": 1.38, "DD-r²SCAN": 1.44, "HISS": 1.47, "r²SCAN": 1.32}, {"member": "(+2/+1)", "HSE06": 1.13, "DD-r²SCAN": 1.18, "HISS": 1.19, "r²SCAN": 1.11}, {"member": "(+1/0)", "HSE06": 1.18, "DD-r²SCAN": 1.22, "HISS": 1.23, "r²SCAN": 1.16}, {"member": "(0/-1)", "HSE06": 1.18, "DD-r²SCAN": 1.25, "HISS": 1.28, "r²SCAN": 1.14}, {"member": "(-1/-2)", "HSE06": 1.13, "DD-r²SCAN": 1.22, "HISS": 1.21, "r²SCAN": 1.11}], "agreement": {"margin": 0.03, "all methods": {"on_each_member's_sign": {"agree": 5, "disagree": 0}, "on_each_pair's_order": {"agree": 5, "disagree": 0, "too_close_to_tell": 5}}, "DD-r²SCAN against HSE06": {"on_each_member's_sign": {"agree": 5, "disagree": 0}, "on_each_pair's_order": {"agree": 6, "disagree": 0, "too_close_to_tell": 4}, "mean_difference": 0.062, "mean_absolute_difference_as_percent_of_the_mean_size": 5.2, "mean_absolute_difference_in_changes_between_members_as_percent_of_their_mean_size": 21.8}, "HISS against HSE06": {"on_each_member's_sign": {"agree": 5, "disagree": 0}, "on_each_pair's_order": {"agree": 7, "disagree": 0}, "mean_difference": 0.076, "mean_absolute_difference_as_percent_of_the_mean_size": 6.3, "mean_absolute_difference_in_changes_between_members_as_percent_of_their_mean_size": 23.6}, "r²SCAN against HSE06": {"on_each_member's_sign": {"agree": 5, "disagree": 0}, "on_each_pair's_order": {"agree": 6, "disagree": 0, "too_close_to_tell": 4}, "mean_difference": -0.032, "mean_absolute_difference_as_percent_of_the_mean_size": 2.7, "mean_absolute_difference_in_changes_between_members_as_percent_of_their_mean_size": 18.2}}}, {"quantity": "the classical barrier to capturing an electron, in eV, where the level is in the gap and the curves give one under 2.5", "methods_and_checks": ["DFT, in supercells of 120 to 224 sites, with the screened hybrid HSE06, r²SCAN with 1/ε∞ of exact exchange (DD-r²SCAN), the middle-range hybrid HISS and plain r²SCAN. Each has its own band edges and its own curves, along the line between the two charges' minima. A small v is a vacancy. These missed their lab check: half of 16 in HSE06 were 0.12 to 2.3 eV where the measured activation energy is under 0.09, so a high one doesn't show that the real capture is slow."], "members": [{"member": "(+3/+2)", "note": "+3 is never the stable charge. Its own record has further notes. HSE06's is over 2.5."}, {"member": "(+2/+1)"}, {"member": "(+1/0)"}, {"member": "(0/-1)", "HSE06": 0.0, "HISS": 0.05, "r²SCAN": 0.01}, {"member": "(-1/-2)", "HSE06": 0.05, "DD-r²SCAN": 0.01, "HISS": 0.0}]}, {"quantity": "the classical barrier to capturing a hole, in eV, where the level is in the gap and the curves give one under 2.5", "methods_and_checks": ["DFT, in supercells of 120 to 224 sites, with the screened hybrid HSE06, r²SCAN with 1/ε∞ of exact exchange (DD-r²SCAN), the middle-range hybrid HISS and plain r²SCAN. Each has its own band edges and its own curves, along the line between the two charges' minima. A small v is a vacancy. These missed their lab check: half of 16 in HSE06 were 0.12 to 2.3 eV where the measured activation energy is under 0.09, so a high one doesn't show that the real capture is slow."], "members": [{"member": "(+3/+2)", "note": "+3 is never the stable charge. Its own record has further notes.", "r²SCAN": 0.08}, {"member": "(+2/+1)"}, {"member": "(+1/0)"}, {"member": "(0/-1)", "note": "HSE06's is over 2.5."}, {"member": "(-1/-2)", "note": "HSE06's is over 2.5."}]}]}